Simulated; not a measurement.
{"formula": "Sb2Se", "space_group": "P2/m", "property": "optical response and colour of a metal", "method": {"name": "r²SCAN+rVV10", "program": "dft", "known_error": "In our tests on 21 metals, its reflectance near 633 nm missed the measured one by 4 percentage points in the median, but by 19 to 28 in copper, TiN and AuAl₂, and in an earlier test by 38 in VN."}, "notes": ["The spectrum is that of independent particles, without local fields or spin–orbit coupling. The free electrons' damping isn't calculated, but taken as 0.1 eV. The transitions between bands are smeared by 0.1 eV, and their lifetimes, which would smooth peaks and dips, are left out.", "A reflectance is a flat surface's at normal incidence, and the colour is that of its mirror reflection in daylight. They and ε are means over polarisations. The film is free-standing and has that mean ε, and the sunlight is AM1.5G. The sphere is far smaller than the wavelength, and a value for a range is a mean over photon energy. The dip is the lowest clear local minimum from 390 to 750 nm, and its place is only rough.", "The lowest plasmon is taken as the first energy at which ε₁ rises through zero with an ε₂ under 2, or under 5 if that zero is sharp. The strongest peak of energy loss can lie far higher. Over 8 eV ε₁ often grazes zero, so the plasmon can be many eV wide, and another zero could have counted. Its energy hasn't been tested against measurement."], "caution": "The crystal's structure or ground state is in some doubt; see the notes after the results.", "structure": {"cell": {"a": 5.235, "b": 4.25, "c": 7.362, "beta": 91.82}, "sites": [["Sb", "1a", 0, 0, 0], ["Sb", "1f", 0, 0.5, 0.5], ["Sb", "2m", 0.3499, 0, 0.6705], ["Se", "2n", 0.2939, 0.5, 0.1771]], "relaxed_in": "r²SCAN+rVV10", "starting_structure": "a calculated one from the Alexandria database"}, "values": {"unscreened_plasma_energy_of_free_electrons_eV": 6.95, "least_unscreened_plasma_energy_over_polarisations_eV": 6.36, "polarisation_of_plasmon_and_onset": "in the direction in which the crystal conducts best", "lowest_plasmon_eV": 16.6, "interband_onset_eV": null, "reflectance_percent": {"450 nm": 78, "550 nm": 75, "633 nm": 72, "650 nm": 72}, "permittivity_at_633_nm": {"ε1": -21, "ε2": 19}, "dip_in_reflectance": {"wavelength_nm": 640, "reflectance_percent": 72}, "interband_ε2": {"0.5 eV": 121, "0.75 eV": 80, "1 eV": 54, "1.25 eV": 48, "1.5 eV": 35, "2 eV": 18, "3 eV": 9.8, "5 eV": 2.3}, "plasmonic_quality_−ε1/ε2_at_633_nm": 1.1, "colour_CIELAB": {"L*": 89, "a*": -1, "b*": -2, "C*": 3}, "sunlight_absorbed_by_an_opaque_piece_percent": 21, "daylight_through_a_10_nm_film_percent": 17, "width_of_hyperbolic_range_eV": 0.0, "absorption_of_a_small_sphere_in_water_um2_per_um3": {"400 to 700 nm": 8.1, "700 to 1350 nm": 2.7}, "mean_interband_ε2_from_800_to_2500_nm": 64}, "ground_state": {"method": "r²SCAN+rVV10", "program": "dft", "energy_above_hull_meV_per_atom": 104, "magnetic_order": "none"}, "notes_on_the_results": {"notes": ["The free electrons' plasma energy is 6.95 eV (7.2 at 29° from a, 7.2 along b and 6.4 at 27° from c). The plasmon is given for light polarised in the direction in which the crystal conducts best. That polarisation's ε₁ first rises through zero at 6.03 eV, but with an ε₂ of 2.2 that is too damped to count as a plasmon. With such a loss a zero counts only if its width is under a fifth of its energy, and this one's width is 1.44 eV. The lowest zero that is sharp, or has little loss, is the plasmon at 16.60 eV.", "Up to 8 eV, the mean ε₂ of the transitions between bands has a local peak of 5.7 at 7.2 eV. For light polarised in the direction in which the crystal conducts best, the ε₂ of the transitions between bands is already over 1 at 0.3 eV, the lowest energy that is looked at, so no onset is given. A clear window, in which it stays under 1 just above the plasmon, is looked for only where the plasmon lies under 5 eV.", "At 633 nm, by axis, ε is −34 + 21i along b, −32 + 19i at 35° from a and 4.1 + 17i at 33° from c. Depending on the polarisation, the reflectance runs from 47 to 85%, a contrast of 38 points.", "Between 0.5 and 5 eV, a small sphere of it in water absorbs with its most prominent peak at 1.86 eV, where its cross-section for each volume is 6.4 μm² per μm³ and ε is −1.4 + 14i for the polarisation that absorbs most. By 5 eV that cross-section has risen further, to 226. The sphere's plasmon needs ε₁ near −3.5 and a small ε₂.", "From 1.89 eV to 2.30 eV, ε₁ is negative for one polarisation and positive for another, and that is the widest of several such stretches. But to count as hyperbolic it has to be larger in size than ε₂ in both, and no such range is 0.05 eV wide. Within that stretch it comes nearest at 2.00 eV, where ε is −33 + 20i along b and 5.6 + 19i at 33° from c.", "The remaining notes are on the crystal's structure and ground state.", "Another structure of this formula, one built by analogy with a form of Sb₂Te, in space group P-3m1, whose strongest bonds, judged by their lengths, form layers, lies 82 meV per atom below the crystal."]}, "run_times": {"this_property": ["r²SCAN+rVV10 single point with independent-particle optics (6 atoms, 350 k-points, 175-point k-mesh for the optics, 94 bands, k·p interpolation between the k-points): 2.9 min on 4 vCPUs (Intel Xeon)."]}}